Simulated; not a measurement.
{"formula": "NbCoGe", "space_group": "Pnma", "property": "magnetic moments under pressure", "method": {"name": "r²SCAN, from cells of slightly less and more volume with the shape and atoms relaxed, at 0 K", "program": "dft", "known_error": "In our tests of r²SCAN on three strongly magnetic metals, the net moment's fall with pressure was within 12% of the measured one in two of them, but three times too small in YFe₂, and in 29 crystals whose d ln m/d ln V was 1 or more, another meta-GGA found no magnetic order in half, and typically differed by a factor of two in the rest."}, "notes": ["The remaining notes are on the crystal's structure and ground state.", "A real form can lie above another if it is made at high pressure or temperature. DFT can also misrank two forms, as r²SCAN puts rutile above anatase, and hcp Co above bcc.", "r²SCAN puts the magnetic metals Cr, Fe and Co too low in energy beside many of their compounds, so one that has been made can seem unstable, most of all where that element is among its competing phases."], "caution": "The crystal's structure or ground state is in some doubt; see the notes after the results.", "values": {"log_moment_slope_with_log_volume": 17.8, "hydrostatic_bulk_modulus_GPa": 189}, "structure": {"cell": {"a": 6.321, "b": 3.736, "c": 7.104}, "sites": [["Nb", "4c", 0.0196, 0.25, 0.185], ["Co", "4c", 0.1389, 0.25, 0.5632], ["Ge", "4c", 0.2694, 0.25, 0.883]], "relaxed_in": "r²SCAN", "starting_structure": "a calculated one from the Materials Project"}, "ground_state": {"method": "r²SCAN", "program": "dft", "energy_above_hull_meV_per_atom": 93, "magnetic_order": "antiferromagnetic", "kind_of_order_is_decided_in_this_method": false}, "notes_on_the_results": {"notes": ["With 2% less and more volume (steps of 0.02 in ln V), and the shape and atoms relaxed, in the same magnetic order, the pressure changes by +3.96 and −3.60 GPa, which is a bulk modulus of 189 GPa. Each 1% of volume changes a by 0.36%, b by 0.36% and c by 0.28%.", "The integral of the spin density's size, which is 0.24 μB per atom, changes by −42.33% when squeezed and by +29.02% when stretched, so d ln m/d ln V is 17.84.", "The remaining notes are on the crystal's structure and ground state.", "The crystal lies 93 meV per atom above another structure of this formula, one built by analogy with a form of NbCoSn, in space group F-43m.", "The magnetic order is undecided, since the lowest states are too close to rank with confidence. DFT often gives a metal weak moments that the real one lacks, so this one's may not be real."]}, "run_times": {"this_property": ["r²SCAN relaxation in a fixed cell, 8 runs (24 atoms, 294 k-points, spin-polarised): from 71 s (1 step) to 3.0 min (5 steps) on 16 vCPUs (AMD EPYC), summing to 17 min."]}}